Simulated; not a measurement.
{"formula": "NbB", "space_group": "Cmcm", "property": "lattice thermal conductivity", "of": {"temperature_K": 600}, "method": {"name": "the phonons' Boltzmann equation with three-phonon, four-phonon and isotope scattering but none by electrons, and wave-like tunnelling between branches, on forces from r²SCAN", "program": "The DFT code, phono3py 4.13 and FourPhonon 1.3, with our own scripts for the force constants", "known_error": "In our test on six metals, against the lattice's part in published calculations that have the electrons' scattering, three came within 15% and three were about 2 to 4 times too high, and four carbides and nitrides that we checked for their high values were 4 to 9 times too high."}, "notes": ["The conductivity is a mean over directions, for the perfect lattice as it is at 0 K, whether or not that survives to this temperature.", "The force constants were fitted to the forces in 128 randomly displaced supercells, without the long-range forces of Born charges, which need a gap.", "In r²SCAN the crystal has no gap, or one of under 0.1 eV. Heat that electrons carry, which is most of a good metal's, is left out, and so is their scattering of phonons. In our test, InAs, InSb and black phosphorus, whose calculated gaps are under 0.1 eV, came within 13% of their measured conductivities. Cu, TiC and θ-TaN came within 15% of the lattice's part in published calculations that have that scattering, but W was 4 times as high. Al was about 2 to 3.5 times as high as published even without it.", "The strongest bonds set the cubic forces' share, which says little of a loosely held atom.", "The carriers' medians are weighted by the heat that each mode carries, and that of the free path needn't be the product of the other two. These medians follow whichever modes still carry the heat, so more scattering can raise them.", "Branches are counted from the lowest at each wavevector.", "The phonons' mesh has 4,046 wavevectors, and a listed mode's share of the heat is that of all its equivalent wavevectors together. The modes nearest Γ also stand for the longer waves that the mesh misses, so their shares, and those of the lowest frequencies, depend on the mesh. The four-phonon rates are sampled at random, so the lifetime and share of a mode that is scattered mostly that way can be far off.", "The grains' walls are taken to scatter every phonon.", "The heat capacity and the diffusivity too are the vibrations' alone.", "The supercells' electrons are smeared by 0.2 eV, which weakens any anomaly that comes from the Fermi surface.", "Wavevectors q are in the reciprocal axes of the conventional cell."], "caution": "Some of these results are doubtful; see the notes after them.", "values": {"conductivity_W_per_m_K": 91, "conductivity_by_axis_W_per_m_K": {"a": 110, "b": 74, "c": 84}, "isotopically_pure_conductivity_W_per_m_K": 92, "conductivity_in_100_nm_grains_W_per_m_K": 35, "lattice_thermal_diffusivity_mm2_per_s": 27, "isochoric_heat_capacity_MJ_per_m3_K": 3.33, "heat_carriers": {"median_free_path_nm": 190, "median_speed_km_per_s": 4.0, "median_lifetime_ps": 45, "percent_of_heat_capacity_that_carries_half_the_heat": 3.1}, "frequency_below_which_heat_is_carried_cm-1": {"50%": 175, "90%": 211}, "percent_of_heat_by_frequency_cm-1": {"0 to 50": 3, "50 to 75": 2, "75 to 100": 3, "100 to 125": 6, "125 to 150": 12, "150 to 175": 23, "175 to 200": 33, "200 to 225": 12, "225 to 250": 3, "over 250": 2}, "percent_of_heat_by_branch": {"1": 30, "2": 33, "3": 31, "4": 2, "5": 2, "6": 1, "7 to 12": 1}, "modes_that_carry_the_most_heat": [{"branch": 3, "at": "q = (3/17, 1/7, 1/17)", "equivalent_wavevectors": 8, "frequency_cm-1": 154, "speed_km_per_s": 6.6, "lifetime_ps": 80, "percent_of_heat": 0.8}, {"branch": 3, "at": "q = (2/17, 1/7, 2/17)", "equivalent_wavevectors": 8, "frequency_cm-1": 148, "speed_km_per_s": 7.0, "lifetime_ps": 60, "percent_of_heat": 0.7}, {"branch": 3, "at": "q = (3/17, 1/7, 2/17)", "equivalent_wavevectors": 8, "frequency_cm-1": 176, "speed_km_per_s": 6.0, "lifetime_ps": 83, "percent_of_heat": 0.7}, {"branch": 3, "at": "q = (3/17, 2/7, 1/17)", "equivalent_wavevectors": 8, "frequency_cm-1": 170, "speed_km_per_s": 6.2, "lifetime_ps": 76, "percent_of_heat": 0.7}, {"branch": 3, "at": "q = (2/17, 2/7, 1/17)", "equivalent_wavevectors": 8, "frequency_cm-1": 140, "speed_km_per_s": 7.1, "lifetime_ps": 55, "percent_of_heat": 0.7}, {"branch": 3, "at": "q = (2/17, 1/7, 3/17)", "equivalent_wavevectors": 8, "frequency_cm-1": 179, "speed_km_per_s": 6.1, "lifetime_ps": 75, "percent_of_heat": 0.7}, {"branch": 3, "at": "q = (1/17, 0, 0)", "equivalent_wavevectors": 2, "frequency_cm-1": 48, "speed_km_per_s": 8.0, "lifetime_ps": 100, "percent_of_heat": 0.7}, {"branch": 3, "at": "q = (2/17, 2/7, 2/17)", "equivalent_wavevectors": 8, "frequency_cm-1": 163, "speed_km_per_s": 6.5, "lifetime_ps": 59, "percent_of_heat": 0.6}], "heat_capacity_weighted_anharmonic_linewidth_percent_of_frequency": 0.53, "cubic_forces_at_classical_thermal_displacements_percent_of_harmonic": 14, "four_phonon_percent_of_heat_carrying_phonons_scattering": 21, "tunnelling_percent_of_conductivity": 0}, "structure": {"cell": {"a": 3.299, "b": 8.744, "c": 3.166}, "sites": [["Nb", "4c", 0, 0.1453, 0.25], ["B", "4c", 0, 0.4417, 0.25]], "relaxed_in": "r²SCAN", "starting_structure": "a measured one from the Crystallography Open Database"}, "ground_state": {"method": "r²SCAN", "program": "dft", "energy_above_hull_meV_per_atom": 0, "magnetic_order": "none"}, "notes_on_the_results": {"notes": ["Its phonons live so long that scattering by electrons, which is left out, may well dominate. So the conductivity may be several times too high, and fall too fast with temperature.", "The conductivity would be 34% higher without four-phonon scattering, and 9% lower in the relaxation-time approximation.", "Our own correction for the longest sound waves, which phono3py's mesh samples poorly, gives 2% of the conductivity.", "A separate calculation of its harmonic spectrum, by frozen waves, found no imaginary mode at its own wavevectors."]}, "run_times": {"this_property": ["Drawing of randomly displaced supercells: 1 s on 4 vCPUs (Intel Xeon).", "r²SCAN single point, 118 runs: from 5 s (24 atoms, 72 k-points) to 50 s (32 atoms, 120 k-points) on 16 vCPUs, summing to 29 min.", "r²SCAN single point, 14 runs (16 atoms): from 8 s (96 k-points) to 10 s (100 k-points) on 4 vCPUs (AMD EPYC), summing to 2.2 min.", "phono3py and FourPhonon, phonon Boltzmann transport with three-phonon scattering and randomly sampled four-phonon processes, after a fit of force constants to given forces (4 atoms, 4,046 three-phonon q-points): 7.0 min on 16 vCPUs (AMD EPYC).", "Together these used 9.7 vCPU-hours."]}}